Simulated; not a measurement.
{"formula": "MnInCr4Se8", "space_group": "F-43m", "property": "electric field gradients and quadrupole couplings", "method": {"name": "r²SCAN", "program": "dft", "known_error": "In our tests on 74 crystals, none a known magnet or with a U, 83 quadrupole couplings lay typically 10% from the measured ones, but small ones can be far off, and in four salts with nearly degenerate d orbitals Fe's Mössbauer splittings were mostly 1.6 to 3 times too large."}, "notes": ["The gradients are for atoms at rest. Vzz is the tensor's principal value of largest size. A coupling is the size of eQVzz/h, for the isotope's tabulated quadrupole moment Q (Stone, IAEA, INDC(NDS)-0833, 2021). A site's number counts its element's sites in the structure's order.", "Spin–orbit coupling is left out, which can move the gradients at and beside In. In our tests it moved some heavy elements' by next to nothing, and Bi's in Bi₂Se₃ by over half.", "The gradients are those of the magnetic state, whose order, uneven filling of the orbitals or slight distortion can give a site a gradient or an asymmetry that the structure's symmetry forbids. Where it makes a site's atoms differ, the largest is given. An NQR line leaves out the hyperfine field of that order, which would split it.", "The remaining notes are on the crystal's structure and ground state.", "Without a U, r²SCAN can turn an insulating sulfide or selenide with moments into a metal, as r²SCAN did GaV₄S₈ in our tests, though most such metals had no gap in HSE06 either.", "r²SCAN can give a metal moments that are too large, or that the real one lacks, and can choose the wrong order."], "caution": "Some of these results are doubtful; see the notes after them.", "structure": {"cell": {"a": 10.8}, "sites": [["Mn", "4a", 0, 0, 0], ["In", "4c", 0.25, 0.25, 0.25], ["Cr", "16e", 0.6272, 0.6272, 0.6272], ["Se", "16e", 0.3896, 0.3896, 0.3896], ["Se", "16e", 0.8647, 0.8647, 0.8647]], "relaxed_in": "r²SCAN", "starting_structure": "a calculated one, made by putting other elements into a structure from the Materials Project or the Crystallography Open Database and relaxing it with the learned potential PET-OMat"}, "values": {"sites": {"Mn": {"Vzz_1e21_V_per_m2": 0.0}, "In": {"Vzz_1e21_V_per_m2": 0.0}, "Cr": {"Vzz_1e21_V_per_m2": -0.94, "asymmetry": 0.0, "Vzz_axis": "along ⟨111⟩", "isotope": "53Cr", "quadrupole_coupling_size_MHz": 3.4, "highest_NQR_line_MHz": 1.7}, "Se1": {"Vzz_1e21_V_per_m2": 15.4, "asymmetry": 0.0}, "Se2": {"Vzz_1e21_V_per_m2": 2.74, "asymmetry": 0.0}}}, "ground_state": {"method": "r²SCAN", "program": "dft", "energy_above_hull_meV_per_atom": 13, "magnetic_order": "ferromagnetic"}, "notes_on_the_results": {"notes": ["Among the atoms of Cr, Vzz lies along 4 different directions.", "By Löwdin's projections, Cr's d orbitals hold 4.70 electrons, and dxy + dx²−y² − (dxz + dyz)/2 − dz² is −0.02, with z along the axis of Vzz. These counts move charge from anions to cations, so they compare only between sites with like neighbours, and to about 0.03 electron. A positive imbalance makes Vzz more positive, but uneven p orbitals, which aren't counted, often outweigh it.", "At Se1 and Se2, a coarser mesh of k-points may change the gradient by up to a quarter, or by 0.04 × 10²¹ V/m² where it is small.", "The remaining notes are on the crystal's structure and ground state.", "The ground state's Fermi level lies about 0.7 eV above a gap of about 0.4 eV, with 1 electron between them for every 14 atoms."]}, "run_times": {"this_property": ["r²SCAN single point with electric field gradients, 2 runs (14 atoms, spin-polarised): 32 s (7×7×7 k-mesh) and 68 s (9×9×9 k-mesh) on 16 vCPUs (AMD EPYC).", "r²SCAN single point (14 atoms, 7×7×7 k-mesh, spin-polarised): 36 s on 16 vCPUs (AMD EPYC).", "Together these used 36 vCPU-minutes."]}}